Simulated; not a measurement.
{"formula": "ZnBe3Te4", "space_group": "P-43m", "property": "point defect", "of": {"defect": "Al on Be's site"}, "method": {"name": "r²SCAN supercell at one k-point, searched from several starting structures in PBEsol, corrected for its size, and set against HSE06's band edges", "program": "VASP 6.6.1, with our DFT code for the band edges and the permittivity, and pydefect 0.10.1 for the correction", "known_error": "Twenty donors' levels were 0.15 eV from measured ones on average, but the seven deeper than 0.1 eV were 0.4 off and the worst 1.4; formation energies were 0.5 eV off for Schottky and Frenkel pairs, nearly all in halides, and a like calculation of neutral oxygen vacancies was 0.8 eV off."}, "notes": ["Charges from +1 to −1 were calculated, in a supercell of 48 atoms whose images lie 10.0 Å apart. There, at one mean-value k-point, away from Γ, VASP relaxed nine defect structures with PBEsol, and then, with r²SCAN, the best at each charge that the defect held. A relaxation stops, often at its first step in the second functional, once it is predicted to gain under 4 meV more in the first or 8 meV in the second, and that gain is counted. One that runs out of steps may have up to 50 meV left. The size correction (after Kumagai and Oba) uses a static permittivity of 8.8.", "The remaining notes are on the crystal's structure and ground state.", "The gap in r²SCAN is typically 20 to 30% too narrow, by our tests.", "With spin–orbit coupling a gap in r²SCAN is usually too narrow, so it needn't be nearer the real one than the gap without."], "caution": "Some of these results are doubtful; see the notes after them.", "structure": {"cell": {"a": 5.777}, "sites": [["Zn", "1a", 0, 0, 0], ["Be", "3c", 0, 0.5, 0.5], ["Te", "4e", 0.2595, 0.2595, 0.2595]], "relaxed_in": "r²SCAN", "starting_structure": "a calculated one, made by putting other elements into a structure from the Materials Project or the Crystallography Open Database and relaxing it with the learned potential PET-OMat"}, "values": {"host_band_gap_eV": 2.71, "stable_charges": [1, -1], "transition_levels": [{"charges": "+1/-1", "above_valence_band_eV": 2.43, "below_conduction_band_eV": 0.28}], "formation_energy_with_fermi_level_at_valence_band_top_eV": {"+1": -0.75, "-1": 4.11}, "formation_energy_with_fermi_level_in_mid_gap_eV": 0.61, "growth_for_these_energies": {"favours_the_defect": "most", "chemical_potentials_from_elements_at_0_K_eV": {"Al": -0.06, "Be": 0.0}, "in_equilibrium_with": ["the phases into which the crystal would decompose, in its place", "elemental Be", "solid BeTe from the Materials Project", "solid ZnTe from the Materials Project", "solid ZnAl₂Te₄ from the Materials Project"]}}, "ground_state": {"method": "r²SCAN", "program": "our DFT code", "energy_above_hull_meV_per_atom": 17, "magnetic_order": "none"}, "notes_on_the_results": {"notes": ["Aligned by the mean electrostatic potential, HSE06's valence-band top lies 0.28 eV below r²SCAN's, and its conduction-band bottom 0.18 eV above r²SCAN's, whose gap is 2.26 eV with the supercell's settings. These values leave out spin–orbit coupling, which narrows the ground state's gap by 0.28 eV. Unless it is said below, a deep level stays put while those edges move, so its depth changes by that edge's shift.", "The level (+1/−1) takes more than one electron at once (negative U), and there the charge 0 lies 0.22 eV higher by a hydrogen-like estimate.", "At a charge of +1, it has 4 Te at 2.60 Å, where Be had 4 Te at 2.47 Å. At a charge of −1, it has 3 Te at 2.70 to 2.78 Å, 2 Be at 2.71 to 2.82 Å and 1 Zn at 2.82 Å, where Be had 4 Te at 2.47 Å (of which 1 Te is now 4.26 Å away), and lies 1.8 Å off the site.", "These energies put the crystal 17 meV per atom above its competing phases of other formulas, which is within the functional's error, so it is taken as level with them, which narrows the chemical potentials' range or fixes them.", "With the Fermi level less than 0.75 eV above the valence-band top its energy is below zero, so it would form until it had pushed the Fermi level back.", "Only the nearest neighbours are listed, so longer bonds may be left out. HSE06 often makes so wide a gap too narrow, by a few tenths of an eV or, in the widest, by over 2 eV, so levels may lie further from one edge or both than is given, and one just inside the true gap may be missed. The edges' error also passes into the formation energies of charged states, and of those with a shallow or localised carrier."]}, "run_times": {"this_property": ["Our DFT code, r²SCAN single point (8 atoms, 54 k-points): 6 s on 4 vCPUs (AMD EPYC).", "Our DFT code, HSE06 single point (8 atoms, 54 k-points): 15 s on 16 vCPUs (AMD EPYC).", "Our DFT code, r²SCAN single point with band energies (8 atoms, 5×5×5 k-mesh, bands at 4 k-points): 8 s on 4 vCPUs (AMD EPYC).", "Our DFT code, r²SCAN DFPT Γ-point phonons, permittivity and Born charges with their ground state (8 atoms, 5×5×5 k-mesh, further k-points of its own for the field's response): 18 s on 16 vCPUs (AMD EPYC).", "pydefect, finite-size charge corrections, 11 runs: 1 to 3 s each on 4 vCPUs (AMD EPYC), summing to 22 s.", "Its runs, timed or not, include those on the perfect crystal, and any on an element, but not those behind its hull of competing phases."]}}